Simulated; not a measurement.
{"formula": "Na2OsO4", "space_group": "P-62m", "property": "orbital make-up of the electronic states", "method": {"name": "r²SCAN, with Löwdin's projections of the states", "program": "our DFT code", "known_error": "In our tests on 61 crystals, our DFT code and VASP agreed within 0.05 eV on a centre and 1 point on a share nine times in ten, but another choice of orbitals often changes a share by 10 to 60% of itself, and typically moves a centre by 0.1 eV, or by 0.3 for an early metal's d and 0.7 for a metal's p."}, "notes": ["Our DFT code projects the states on free atoms' orbitals, made orthogonal by Löwdin's method, and our own script averages over energy, so counts and shares are approximate.", "A shell's centre is the mean energy of the middle 80% of its filled states, over all its element's atoms, and its marks are the means around their 10% and 90% points. Its count includes its share of the bonds, so a formally empty shell has one too.", "What a shell has below the lowest energy that is counted, as in the 2s bands of N, O and F, is left out, so its count can be short.", "Energies are from the valence-band top, and states are counted down to −12 eV. A shell may have gaps between its marks, so its centre is a mean and needn't be a level. Weight in a distant band can pull a mark far out, and the centre too.", "The shares of the highest filled and the lowest empty state are means over any states that are degenerate with them. Those within 0.3 eV can differ, since a flatter band nearby can outweigh that state.", "The rest of the states lies in shells that aren't named, such as most elements' outer s, or in no orbital, as between the atoms. Most metals' empty p shells aren't projected on, so their neighbours' counts and shares take in part of that weight.", "These states are calculated without spin–orbit coupling, which would split Os 5d.", "The remaining notes are on the crystal's structure and ground state.", "A real form can lie above another if it is made at high pressure or temperature. DFT can also misrank two forms, as r²SCAN puts rutile above anatase, and hcp Co above bcc."], "caution": "The crystal's structure or ground state is in some doubt; see the notes after the results.", "structure": {"cell": {"a": 9.495, "c": 3.159}, "sites": [["Na", "1a", 0, 0, 0], ["Na", "2d", "1/3", "2/3", 0.5], ["Na", "3g", 0.3049, 0, 0.5], ["Os", "3f", 0.6703, 0, 0], ["O", "3g", 0.5425, 0, 0.5], ["O", "3g", 0.8064, 0, 0.5], ["O", "6j", 0.2159, 0.4325, 0]], "relaxed_in": "r²SCAN", "starting_structure": "a calculated one from the Materials Project"}, "values": {"filled_shells": {"Os 5d": {"electrons_per_atom": 5.1, "centre_eV": -5.11, "lower_mark_eV": -7.3, "upper_mark_eV": -0.4}, "O 2p": {"electrons_per_atom": 4.9, "centre_eV": -4.03, "lower_mark_eV": -6.9, "upper_mark_eV": -2.0}}, "shares_within_0.3_eV_of_the_valence_band_top_percent": {"Os 5d": 56, "O 2p": 40, "the rest": 4}, "shares_within_0.3_eV_of_the_conduction_band_bottom_percent": {"Os 5d": 53, "O 2p": 43, "the rest": 4}, "shares_of_the_highest_filled_state_percent": {"Os 5d": 54, "O 2p": 43, "the rest": 3}, "shares_of_the_lowest_empty_state_percent": {"Os 5d": 53, "O 2p": 45, "the rest": 2}}, "ground_state": {"method": "r²SCAN", "program": "our DFT code", "energy_above_hull_meV_per_atom": 10, "magnetic_order": "none"}, "notes_on_the_results": {"notes": ["The remaining notes are on the crystal's structure and ground state.", "The crystal lies 10 meV per atom above another structure of this formula, one built by analogy with a form of Na₂UO₄, in space group Pba2.", "At its size, the gap in r²SCAN is typically 20 to 40% too narrow, by our tests, and can be under half the real one."]}, "run_times": {"this_property": ["Our DFT code, r²SCAN single point with density of states (21 atoms, 144 k-points, 882-point k-mesh for the density of states): 21 s on 16 vCPUs (AMD EPYC)."]}}